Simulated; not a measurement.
{"formula": "Fr2HfTe3O12", "space_group": "R-3m", "property": "refractive index and optical absorption", "method": {"name": "r²SCAN by independent particles, moved to HSE06's gap, without excitons, local fields, phonons or spin–orbit coupling", "program": "dft", "known_error": "In our tests on 54 crystals with direct gaps over 1.2 eV, it missed the refractive index measured below the gap by 3% on average, while Abbe numbers were about a quarter too high, and absorption near the edge was often only half the measured."}, "notes": ["If p, d or f levels of Te form a band edge, spin–orbit coupling mixes them, which can brighten a weak or forbidden transition, though not one that parity forbids, and can shrink the spread between polarisations.", "The onsets share the error of HSE06's gap. In our tests on 150 semiconductors to which it gave 1 to 4 eV, HSE06 missed the measured gap by 0.3 eV on average, and was up to about 1 eV too narrow in ionic ones.", "The remaining notes are on the crystal's structure and ground state.", "Nearly all the compounds of Fr from which the hull is built are copies of like elements' compounds, so a missing competing phase is likelier than usual.", "The gap in r²SCAN is typically 20 to 30% too narrow, by our tests."], "caution": "Some of these results are doubtful; see the notes after them.", "values": {"refractive_index_at_long_wavelengths": 1.89, "electronic_permittivity": 3.59, "refractive_index_at_589_nm": 1.93, "refractive_index_at_589_nm_by_polarisation": {"across c": 1.92, "along c": 1.96}, "birefringence_at_long_wavelengths": 0.041, "birefringence_at_589_nm": 0.047, "abbe_number": 32, "onset_of_direct_absorption_at_1_per_μm_eV": 3.89, "onset_above_band_gap_eV": 0.57, "onset_of_direct_absorption_at_10_per_μm_eV": 4.58, "direct_absorption_at_589_nm_per_μm": 0, "efficiency_of_an_ideal_solar_cell_0.5_μm_thick_by_direct_absorption_percent": 0.1}, "structure": {"cell": {"a": 7.273, "c": 18.223}, "sites": [["Fr", "6c", 0, 0, 0.3736], ["Hf", "3a", 0, 0, 0], ["Te", "9d", 0.5, 0, 0.5], ["O", "18h", 0.1299, 0.8701, 0.1882], ["O", "18h", 0.1324, 0.8676, 0.9333]], "relaxed_in": "r²SCAN", "starting_structure": "a guess, made by putting other elements into another crystal's structure, with its cell estimated from like compounds, by learned potentials and a fit to DFT's volumes"}, "ground_state": {"method": "r²SCAN", "program": "dft", "energy_above_hull_meV_per_atom": 0, "magnetic_order": "none"}, "notes_on_the_results": {"notes": ["Every transition is moved up by 1.04 eV, which makes the least direct gap 3.81 eV, as in HSE06. The band gap in HSE06 is 3.32 eV, and without phonons nothing is absorbed between the two.", "The transition across r²SCAN's least direct gap, at Γ, is forbidden or nearly so: its Kane energy 2|p|²/m is under 0.01 eV. The first transition at that point whose mean Kane energy is 1 eV or more lies 0.09 eV higher.", "Some polarisation reaches 1 per μm at 3.87 eV, and at 4.12 eV all of them do, a spread of 0.25 eV. By axis, it is first reached at 3.87 eV across c and 4.12 eV along c.", "Up to 11 eV, the mean ε₂, smoothed by 0.1 eV, has peaks of 1.8 at 6.5 eV, 2.8 at 8.5 eV and 4.4 at 10.2 eV.", "Spin–orbit coupling, which is left out, narrows the least direct gap by 0.08 eV, and may move the onsets by as much."]}, "run_times": {"this_property": ["HSE06 single point with band energies (18 atoms, 50 k-points, bands at 3 k-points): 36 s on 32 vCPUs (Intel Xeon).", "r²SCAN single point with independent-particle optics, 2 runs (18 atoms, 4×4×4 k-mesh): 28 s (1 k-point for the optics, 35 empty bands) and 15 min (63 empty bands, k·p interpolation between the k-points) on 4 vCPUs (Intel Xeon).", "Together these used 80 vCPU-minutes."]}}